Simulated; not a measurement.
{"formula": "BaCr2Se4", "space_group": "Pmmn", "property": "electric field gradients and quadrupole couplings", "method": {"name": "r²SCAN+rVV10", "program": "dft", "known_error": "In our tests on 74 crystals, none a known magnet or with a U, 83 quadrupole couplings lay typically 10% from the measured ones, but small ones can be far off, and in four salts with nearly degenerate d orbitals Fe's Mössbauer splittings were mostly 1.6 to 3 times too large."}, "notes": ["The gradients are for atoms at rest. Vzz is the tensor's principal value of largest size. A coupling is the size of eQVzz/h, for the isotope's tabulated quadrupole moment Q (Stone, IAEA, INDC(NDS)-0833, 2021). A site's number counts its element's sites in the structure's order.", "The gradients are those of the magnetic state, whose order, uneven filling of the orbitals or slight distortion can give a site a gradient or an asymmetry that the structure's symmetry forbids. Where it makes a site's atoms differ, the largest is given. An NQR line leaves out the hyperfine field of that order, which would split it.", "The remaining notes are on the crystal's structure and ground state.", "Without a U, the gap in r²SCAN+rVV10 of a compound with moments on an open d shell can be several times too narrow.", "r²SCAN+rVV10 can choose the wrong magnetic order, or give one to a crystal that really has none."], "caution": "The crystal's structure or ground state is in some doubt; see the notes after the results.", "values": {"sites": {"Ba1": {"Vzz_1e21_V_per_m2": -11.1, "asymmetry": 0.51, "Vzz_axis": "along b", "isotope": "137Ba", "quadrupole_coupling_size_MHz": 63.4, "highest_NQR_line_MHz": 33.1}, "Ba2": {"Vzz_1e21_V_per_m2": -14.5, "asymmetry": 0.38, "Vzz_axis": "along b", "isotope": "137Ba", "quadrupole_coupling_size_MHz": 83.0, "highest_NQR_line_MHz": 42.5}, "Cr1": {"Vzz_1e21_V_per_m2": 1.68, "asymmetry": 0.67, "isotope": "53Cr", "quadrupole_coupling_size_MHz": 6.1, "highest_NQR_line_MHz": 3.27}, "Cr2": {"Vzz_1e21_V_per_m2": -1.49, "asymmetry": 0.67, "isotope": "53Cr", "quadrupole_coupling_size_MHz": 5.42, "highest_NQR_line_MHz": 2.91}, "Se1": {"Vzz_1e21_V_per_m2": -3.63, "asymmetry": 0.01}, "Se2": {"Vzz_1e21_V_per_m2": -4.13, "asymmetry": 0.73}, "Se3": {"Vzz_1e21_V_per_m2": -1.84, "asymmetry": 0.27}}}, "structure": {"origin_choice": 2, "cell": {"a": 7.454, "b": 14.934, "c": 6.47}, "sites": [["Ba", "2a", 0.25, 0.25, 0.1408], ["Ba", "2b", 0.25, 0.75, 0.4743], ["Cr", "4c", 0, 0, 0], ["Cr", "4e", 0.25, 0.0008, 0.4958], ["Se", "4e", 0.25, 0.0914, 0.8238], ["Se", "4e", 0.25, 0.5908, 0.1588], ["Se", "8g", 0.0004, 0.5924, 0.6664]], "relaxed_in": "r²SCAN+rVV10", "starting_structure": "a guess, made by putting other elements into another crystal's structure, and relaxing or resizing it with learned potentials"}, "ground_state": {"method": "r²SCAN+rVV10", "program": "dft", "energy_above_hull_meV_per_atom": 0, "magnetic_order": "antiferromagnetic", "kind_of_order_is_decided_in_this_method": false}, "notes_on_the_results": {"notes": ["The remaining notes are on the crystal's structure and ground state.", "The magnetic order is undecided, since the lowest states are too close to rank with confidence.", "The gap depends on the order: in r²SCAN+rVV10 and on the same k-points, another state, with a net moment of 6.0 μB per formula unit, has a gap that is 0.22 eV narrower."]}, "run_times": {"this_property": ["r²SCAN+rVV10 single point with electric field gradients (28 atoms, 60 k-points, spin-polarised): 1.7 min on 16 vCPUs (AMD EPYC)."]}}